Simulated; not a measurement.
{"formula": "TiNbMoGa", "space_group": "P4mm", "property": "relaxed structure and formation energy", "method": {"name": "r²SCAN", "program": "dft", "known_error": "On alloys and other crystals with few anions or none in our tests, it missed measured formation enthalpies by 0.05 eV per atom and volumes by 1.5% on average. Its competing phases and elements may have used any of our builds. Put on one zero, their energies agreed within 0.13 meV per atom in nine of ten, but about one magnetic run in fifty ended in another state."}, "notes": ["A learned potential took the relaxation's first steps, and DFT finished it. No distortion of lower symmetry was looked for, except any that an order of spins or orbitals brings, so the crystal may be unstable against one.", "The hull is built from a list of measured and predicted phases of these elements, in the same method. Most of those were relaxed by a learned potential and then loosely by DFT, which in a few left the potential's cell as it was.", "In our tests the cohesive energies of 22 transition metals missed by 0.4 eV per atom on average, and a compound carries its elements' errors in proportion.", "The states at the Fermi level are averaged over about 0.1 eV.", "Our list of phases has no other structure of this formula, so none was compared."], "structure": {"cell": {"a": 3.276, "c": 6.015}, "sites": [["Ti", "1a", 0, 0, 0], ["Nb", "1a", 0, 0, 0.4883], ["Mo", "1b", 0.5, 0.5, 0.2421], ["Ga", "1b", 0.5, 0.5, 0.7517]], "relaxed_in": "r²SCAN", "before_relaxation": {"source": "a calculated one from the Alexandria database", "space_group": "P4mm", "cell": {"a": 3.291, "c": 6.053}, "sites": [["Ti", "1a", 0, 0, 0], ["Nb", "1a", 0, 0, 0.4874], ["Mo", "1b", 0.5, 0.5, 0.2402], ["Ga", "1b", 0.5, 0.5, 0.7514]]}}, "values": {"formation_energy_eV_per_atom": -0.349, "energy_above_hull_meV_per_atom": 27, "cohesive_energy_eV_per_atom": 5.25, "band_gap_eV": 0.0, "states_at_fermi_level_per_eV_per_atom": 0.38, "unenhanced_sommerfeld_coefficient_mJ_per_K2_per_mol_of_atoms": 0.89, "density_g_per_cm3": 7.88, "volume_Å3_per_atom": 16.14, "magnetic_order": "none", "dimensions_of_bonding": 3, "is_polar": true, "nearest_neighbours_Å": {"Ti–Mo": 2.74, "Nb–Mo": 2.75, "Ti–Ga": 2.76}, "neighbours": {"Ti": "4 Mo at 2.74 Å, 4 Ga at 2.76 Å, 2 Nb at 2.94 and 3.08 Å and 4 Ti at 3.28 Å", "Nb": "4 Mo at 2.75 Å, 4 Ga at 2.81 Å, 2 Ti at 2.94 and 3.08 Å and 4 Nb at 3.28 Å", "Mo": "4 Ti at 2.74 Å, 4 Nb at 2.75 Å, 2 Ga at 2.95 and 3.07 Å and 4 Mo at 3.28 Å", "Ga": "4 Ti at 2.76 Å, 4 Nb at 2.81 Å, 2 Mo at 2.95 and 3.07 Å and 4 Ga at 3.28 Å"}, "lowest_mixture_of_other_formulas": [{"formula": "Ti3MoGa2", "space_group": "Cmmm", "share_of_atoms": 0.3, "formation_energy_eV_per_atom": -0.488, "structure_is_from": "Alexandria"}, {"formula": "Nb3Ga2", "space_group": "P4/mbm", "share_of_atoms": 0.25, "formation_energy_eV_per_atom": -0.449, "structure_is_from": "the Materials Project"}, {"formula": "Nb2Mo3", "space_group": "I4/mmm", "share_of_atoms": 0.25, "formation_energy_eV_per_atom": -0.128, "structure_is_by_analogy": true}, {"formula": "Ti2MoGa", "space_group": "Cmcm", "share_of_atoms": 0.2, "formation_energy_eV_per_atom": -0.426, "structure_is_from": "our own calculations"}], "energy_above_that_mixture_meV_per_atom": 27}, "notes_on_the_results": {"notes": ["The formation energy is relative to ω-Ti (lower in r²SCAN than its usual form), bcc Nb, bcc Mo and α-Ga.", "No lower state came from starting with parallel or opposed spins."]}, "run_times": {"relaxation_and_ground_state": ["The learned potential PET-MAD, first guess at the structure, which DFT may not use (4 atoms): 11 s on 4 vCPUs (AMD EPYC).", "r²SCAN single point, 10 runs: from 7 s (4 atoms, 128 k-points, spin-polarised) to 24 s (8 atoms, 256 k-points, spin-polarised, light settings) on 4 vCPUs (AMD EPYC), summing to 2.1 min.", "r²SCAN relaxation (4 atoms, 576 k-points, 6 steps): 16 s on 4 vCPUs (AMD EPYC).", "r²SCAN relaxation (4 atoms, 3,136 k-points, 7 steps): 19 s on 16 vCPUs (AMD EPYC).", "r²SCAN single point with band energies (4 atoms, 648 k-points, bands at 306 k-points): 15 s on 4 vCPUs (AMD EPYC).", "Together these used 16 vCPU-minutes."]}}